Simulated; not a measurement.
{"formula": "Ba12Ag6Ga", "space_group": "Im-3", "property": "electric field gradients and quadrupole couplings", "method": {"name": "r²SCAN", "program": "dft", "known_error": "In our tests on 74 crystals, 83 quadrupole couplings of various elements lay typically 10% from the measured ones, and within 25% four times in five, though small ones can be far off."}, "notes": ["The gradients are for atoms at rest. Vzz is the tensor's principal value of largest size. A coupling is the size of eQVzz/h, for the isotope's tabulated quadrupole moment Q (Stone, IAEA, INDC(NDS)-0833, 2021)."], "caution": "Some of these results are doubtful; see the notes after them.", "values": {"sites": {"Ba": {"Vzz_1e21_V_per_m2": -4.18, "asymmetry": 1.0, "isotope": "137Ba", "quadrupole_coupling_size_MHz": 23.9, "highest_NQR_line_MHz": 13.8}, "Ag": {"Vzz_1e21_V_per_m2": 7.63, "asymmetry": 0.31}, "Ga": {"Vzz_1e21_V_per_m2": 0.0}}}, "structure": {"cell": {"a": 11.666}, "sites": [["Ba", "24g", 0, 0.1813, 0.294], ["Ag", "12e", 0.1208, 0, 0.5], ["Ga", "2a", 0, 0, 0]], "relaxed_in": "r²SCAN", "starting_structure": "a calculated one from the Alexandria database"}, "ground_state": {"method": "r²SCAN", "program": "dft", "energy_above_hull_meV_per_atom": 44, "magnetic_order": "none"}, "notes_on_the_results": {"notes": ["At Ag, a coarser mesh of k-points may change the gradient by up to a quarter, or by 0.04 × 10²¹ V/m² where it is small.", "Where the asymmetry is near 1, Vzz's sign and axis say little."]}, "run_times": {"this_property": ["r²SCAN single point with electric field gradients, 2 runs (19 atoms): 16 s (5×5×5 k-mesh) and 25 s (256 k-points) on 16 vCPUs (Intel Xeon)."]}}